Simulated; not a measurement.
{"material": "P6₃/mmc Hf(0001) on Fd-3m TiW(100) [bcc (100)]", "family": "joints between two conductors", "design": {"substrate": "TiW", "film": "Hf", "fit": 1}, "method": "One abrupt interface between two stoichiometric slabs in vacuum, at 0 K, with the film strained to the substrate. Indices are on the axes of each space group's standard setting. Each crystal was relaxed beforehand in r²SCAN+rVV10 in VASP. The learned potential PET-MAD ranked its faces and endings, and with D3 chose the arrangement, and but for magnetic metals and some other magnets set the film's thinning and inner displacements and each slab's far face, which DFT holds as they are. r²SCAN+rVV10 in our DFT code (PAW, 480 eV, dipole correction) relaxed up to 6 Å on each side of the interface, and the same atoms of each slab alone, for up to three pairs of endings. The values are those of the pair with the highest work of separation less the cost of its two cuts, which is the potential's less what the bare slabs gain in DFT.", "check_against_measurements": {"summary": "The works were compared with published values for 30 pairs. The 6 pairs of solid elements, whose values rest on estimated surface energies, were 0.27 J/m² off (root mean square), but the 24 of a metal on a carbide, nitride or boride, mostly measured as liquid drops and then raised by 28% (the median by which the solid metals' calculated surface energies exceed their liquids' measured surface tensions), were 1.3 J/m² too high on average, and their differences hardly beat predicting none (1.15 against 1.26 J/m²). The work functions of 41 faces, nearly all of elements, were 0.31 eV off, and 0.11 eV too low on average. Works between other compounds, and the distance, are unchecked. About a fifth of the library was added after this comparison: most of its magnets, ordered alloys and semimetals, every crystal of over 24 atoms, and those with Pr, Nd or a noble gas.", "properties": {"work of separation": {"bar": "missed, with an error in a change of 1.18 J/m², against a bar of 0.45 and 1.44 for predicting no change", "least_change_taken_as_resolved": "1.45 J/m²"}, "contact potential": {"bar": "missed, with an error in a change of 0.41 eV, against a bar of 0.30 and 0.82 for predicting no change", "least_change_taken_as_resolved": "0.45 eV"}}}, "warnings": ["TiW is a small ordered cell, which stands for a crystal whose mixed atoms are usually disordered.", "Nothing tests how far the two crystals would react in time, or whether this interface could be grown. Other faces, endings or oxygen contents can give very different values."], "substrate": {"formula": "TiW", "space_group": "Fd-3m", "lattice_lengths_A": [6.341, 6.341, 6.341], "face": "(100)", "cells_in_the_ending": 1, "outer_planes_before_relaxing": "TiW, TiW at 1.6 Å", "on_the_relaxed_bare_face": "each element's outermost atom lies at a depth of 0.0 Å for Ti and 0.2 Å for W", "bare_work_function_eV": 3.83}, "film": {"formula": "Hf", "space_group": "P6_3/mmc", "lattice_lengths_A": [3.183, 3.183, 5.022], "face": "(0001)", "cells_in_the_ending": 1, "outer_planes_before_relaxing": "Hf, Hf at 2.5 Å", "note": "The lattice lengths are the unstrained crystal's, and the bare levels the strained film's.", "bare_work_function_eV": 4.7}, "fit": "12 cells of Hf(0001) on 5 of TiW(100), with [11-20] along [001], in 100.5 Å² and 140 atoms; the film is strained by −0.4% and −4.1% in the plane and +0.8% along its normal", "values": {"work_of_separation_J_per_m2": 3.77, "shortest_distance_across_A": 2.62, "contact_potential_eV": 0.87}, "standard_errors": {}, "definitions": {"work_of_separation_J_per_m2": "The energy to part the interface into two relaxed slabs, with the film still strained.", "shortest_distance_across_A": "The shortest distance between an atom of the substrate and one of the film.", "contact_potential_eV": "The film's work function less the substrate's, on the bare faces that join."}, "search": ["the learned potential PET-MAD, with D3's dispersion, relaxed 32 placings, and has a work of separation of 4.21 J/m² for this one", "TiW ends, before relaxing and in one cell of its face, in TiW, TiW at 1.6 Å", "Hf ends, before relaxing and in one cell of its face, in Hf, Hf at 2.5 Å", "TiW's indices are on its ordered cell's axes, and its (100) is the (100) face of its parent bcc"], "other_endings": [], "bonding": "shortest distance across 2.62 Å (Hf–Ti, the film's atom first); contacts within 1.17 times their covalent radii and 0.7 Å of both atoms' shortest: Hf–Ti 14.9 per nm² at 2.62–3.26 Å, Hf–W 14.9 per nm² at 2.67–3.35 Å", "structure": {"cell_A": [[4.484, 4.484, 0.0], [-13.452, 8.968, 0.0], [0.0, 0.0, 38.4]], "symbols": "Ti W Ti W Ti W Ti W Ti W Ti W Ti W Ti W Ti W Ti W Ti W Ti W Ti W Ti W Ti W Ti W Ti W Ti W Ti W Ti W Ti W Ti W Ti W Ti W Ti W Ti W Ti W Ti W Ti W Ti W Ti W Ti W Ti W Ti W Ti W Ti W Ti W Ti W Ti W Ti W Hf Hf Hf Hf Hf Hf Hf Hf Hf Hf Hf Hf Hf Hf Hf Hf Hf Hf Hf Hf Hf Hf Hf Hf Hf Hf Hf Hf Hf Hf Hf Hf Hf Hf Hf Hf Hf Hf Hf Hf Hf Hf Hf Hf Hf Hf Hf Hf Hf Hf Hf Hf Hf Hf Hf Hf Hf Hf Hf Hf", "substrate_atoms": 80, "positions_from_the_learned_potential_A": [[-6.72, 8.97, 7.52], [-8.97, 11.21, 7.77], [-6.73, 11.21, 9.1], [-8.97, 8.97, 9.12], [-8.97, 11.21, 10.69], [-6.73, 8.97, 10.73], [-8.97, 8.97, 12.3], [-6.73, 11.21, 12.3], [-6.74, 8.98, 13.85], [-8.98, 11.23, 13.9], [-6.73, 11.24, 15.47], [-8.97, 8.99, 15.47], [-8.93, 11.23, 17.12], [-6.69, 8.9, 16.98], [-8.76, 8.92, 18.54], [-6.56, 11.12, 18.47], [-2.24, 4.48, 7.52], [-4.48, 6.73, 7.77], [-2.24, 6.72, 9.1], [-4.48, 4.48, 9.12], [-4.49, 6.73, 10.69], [-2.24, 4.48, 10.73], [-4.48, 4.48, 12.3], [-2.24, 6.73, 12.3], [-2.23, 4.47, 13.85], [-4.49, 6.73, 13.84], [-2.24, 6.73, 15.4], [-4.49, 4.48, 15.41], [-4.46, 6.72, 16.96], [-2.3, 4.51, 16.98], [-4.57, 4.53, 18.57], [-2.32, 6.77, 18.51], [-6.72, 4.48, 7.52], [-8.97, 6.73, 7.77], [-6.73, 6.72, 9.1], [-4.48, 8.97, 9.12], [-8.97, 6.73, 10.69], [-2.24, 8.97, 10.73], [-4.48, 8.97, 12.3], [-6.73, 6.73, 12.3], [-2.25, 8.97, 13.83], [-8.98, 6.74, 13.86], [-6.74, 6.72, 15.42], [-4.49, 8.96, 15.41], [-8.97, 6.68, 17.01], [-6.73, 4.5, 16.97], [-4.45, 8.85, 18.56], [-6.69, 6.63, 18.52], [-11.2, 8.97, 7.52], [-0.0, 2.24, 7.77], [-11.21, 11.21, 9.1], [-8.97, 13.45, 9.12], [-0.0, 2.24, 10.69], [-11.21, 8.97, 10.73], [0.0, 0.0, 12.3], [-11.21, 11.21, 12.3], [-11.22, 8.99, 13.89], [0.02, 2.23, 13.89], [-11.2, 11.21, 15.55], [0.0, 0.0, 15.53], [0.01, 2.27, 17.13], [-11.17, 8.99, 17.11], [-8.97, 13.43, 18.75], [2.21, 2.24, 18.62], [2.25, 4.48, 7.52], [-0.0, 6.73, 7.77], [-2.24, 2.24, 9.1], [0.0, 4.48, 9.12], [-0.0, 6.73, 10.69], [2.24, 4.48, 10.73], [0.0, 4.48, 12.3], [-2.24, 2.24, 12.3], [2.26, 4.47, 13.89], [0.01, 6.72, 13.85], [-2.22, 2.24, 15.47], [0.01, 4.48, 15.46], [-0.07, 6.76, 16.98], [2.25, 4.53, 17.1], [-0.1, 4.68, 18.5], [-2.35, 2.41, 18.49], [-9.97, 8.69, 30.88], [-6.03, 11.48, 28.43], [-9.98, 8.71, 25.85], [-6.06, 11.47, 23.25], [-10.41, 8.78, 20.55], [-7.73, 10.94, 30.88], [-8.27, 9.24, 28.43], [-7.73, 10.95, 25.85], [-8.31, 9.2, 23.24], [-8.02, 11.0, 20.67], [-6.99, 7.95, 30.88], [-7.53, 6.25, 28.43], [-6.99, 7.96, 25.85], [-7.47, 6.3, 23.24], [-6.82, 8.34, 20.62], [-6.24, 4.96, 30.88], [-2.3, 7.75, 28.43], [-6.24, 4.97, 25.85], [-2.32, 7.7, 23.26], [-6.52, 4.73, 20.59], [-4.74, 10.19, 30.88], [-5.28, 8.49, 28.43], [-4.74, 10.2, 25.85], [-5.22, 8.55, 23.23], [-9.11, 6.21, 20.58], [-4.0, 7.2, 30.88], [-4.54, 5.5, 28.43], [-4.0, 7.21, 25.85], [-4.56, 5.46, 23.26], [-4.19, 6.91, 20.59], [-3.25, 4.21, 30.88], [0.69, 7.0, 28.43], [-3.25, 4.22, 25.85], [-3.75, 2.57, 23.32], [-2.73, 4.32, 20.58], [-1.01, 6.45, 30.88], [-1.55, 4.76, 28.43], [-1.01, 6.46, 25.85], [-1.5, 4.82, 23.31], [-0.58, 6.61, 20.62], [-0.26, 3.46, 30.88], [-0.8, 1.77, 28.43], [-0.26, 3.48, 25.85], [-0.84, 1.83, 23.38], [-0.17, 2.98, 20.51], [-12.96, 9.44, 30.88], [-9.02, 12.23, 28.43], [-12.96, 9.45, 25.85], [-9.02, 12.17, 23.52], [-13.01, 9.37, 21.32], [1.98, 5.7, 30.88], [1.44, 4.01, 28.43], [1.98, 5.72, 25.85], [1.42, 4.05, 23.37], [2.04, 5.31, 20.6], [-10.72, 11.68, 30.88], [-11.26, 9.99, 28.43], [-10.72, 11.7, 25.85], [-11.23, 9.96, 23.49], [-10.72, 11.63, 21.21]], "relaxed_positions_A": [[-6.72, 8.97, 7.52], [-8.97, 11.21, 7.77], [-6.73, 11.21, 9.1], [-8.97, 8.97, 9.12], [-8.97, 11.21, 10.69], [-6.73, 8.97, 10.73], [-8.97, 8.97, 12.3], [-6.73, 11.21, 12.3], [-6.74, 8.98, 13.87], [-8.98, 11.22, 13.88], [-6.73, 11.25, 15.49], [-8.99, 8.98, 15.5], [-8.95, 11.24, 17.03], [-6.73, 8.92, 16.99], [-8.86, 9.15, 18.58], [-6.59, 11.12, 18.52], [-2.24, 4.48, 7.52], [-4.48, 6.73, 7.77], [-2.24, 6.72, 9.1], [-4.48, 4.48, 9.12], [-4.49, 6.73, 10.69], [-2.24, 4.48, 10.73], [-4.48, 4.48, 12.3], [-2.24, 6.73, 12.3], [-2.23, 4.48, 13.86], [-4.49, 6.73, 13.85], [-2.24, 6.74, 15.43], [-4.49, 4.49, 15.43], [-4.44, 6.73, 17.01], [-2.29, 4.5, 16.99], [-4.55, 4.55, 18.6], [-2.3, 6.77, 18.51], [-6.72, 4.48, 7.52], [-8.97, 6.73, 7.77], [-6.73, 6.72, 9.1], [-4.48, 8.97, 9.12], [-8.97, 6.73, 10.69], [-2.24, 8.97, 10.73], [-4.48, 8.97, 12.3], [-6.73, 6.73, 12.3], [-2.25, 8.97, 13.85], [-8.98, 6.74, 13.86], [-6.76, 6.72, 15.44], [-4.51, 8.98, 15.45], [-8.99, 6.73, 17.13], [-6.75, 4.52, 16.99], [-4.56, 8.89, 18.55], [-6.66, 6.61, 18.51], [-11.2, 8.97, 7.52], [-0.0, 2.24, 7.77], [-11.21, 11.21, 9.1], [-8.97, 13.45, 9.12], [-0.0, 2.24, 10.69], [-11.21, 8.97, 10.73], [0.0, 0.0, 12.3], [-11.21, 11.21, 12.3], [-11.22, 8.98, 13.9], [0.0, 2.24, 13.89], [-11.24, 11.2, 15.54], [-0.0, 0.02, 15.52], [-0.02, 2.24, 17.17], [-11.2, 8.98, 17.08], [-9.05, 13.26, 18.71], [2.18, 2.32, 18.55], [2.25, 4.48, 7.52], [-0.0, 6.73, 7.77], [-2.24, 2.24, 9.1], [0.0, 4.48, 9.12], [-0.0, 6.73, 10.69], [2.24, 4.48, 10.73], [0.0, 4.48, 12.3], [-2.24, 2.24, 12.3], [2.25, 4.47, 13.89], [0.01, 6.73, 13.85], [-2.23, 2.24, 15.48], [0.0, 4.48, 15.48], [-0.08, 6.77, 17.04], [2.22, 4.54, 17.07], [-0.09, 4.6, 18.53], [-2.36, 2.43, 18.53], [-9.84, 8.58, 30.95], [-5.9, 11.37, 28.5], [-9.84, 8.6, 25.92], [-5.9, 11.35, 23.38], [-10.14, 8.59, 20.84], [-7.6, 10.83, 30.95], [-8.14, 9.13, 28.5], [-7.6, 10.84, 25.92], [-8.16, 9.1, 23.38], [-7.81, 10.9, 20.9], [-6.85, 7.84, 30.95], [-7.39, 6.14, 28.5], [-6.85, 7.85, 25.92], [-7.35, 6.17, 23.34], [-6.86, 8.17, 20.68], [-6.1, 4.85, 30.95], [-2.16, 7.64, 28.5], [-6.1, 4.86, 25.92], [-2.18, 7.61, 23.34], [-6.33, 4.75, 20.68], [-4.61, 10.08, 30.95], [-5.15, 8.38, 28.5], [-4.61, 10.09, 25.92], [-5.12, 8.41, 23.32], [-9.05, 5.96, 20.68], [-3.86, 7.09, 30.95], [-4.4, 5.39, 28.5], [-3.86, 7.1, 25.92], [-4.42, 5.37, 23.33], [-4.07, 6.99, 20.64], [-3.11, 4.1, 30.95], [0.83, 6.89, 28.5], [-3.11, 4.11, 25.92], [-3.61, 2.46, 23.39], [-2.81, 4.27, 20.69], [-0.87, 6.34, 30.95], [-1.41, 4.65, 28.5], [-0.87, 6.35, 25.92], [-1.36, 4.71, 23.39], [-0.57, 6.54, 20.64], [-0.12, 3.35, 30.95], [-0.66, 1.66, 28.5], [-0.12, 3.37, 25.92], [-0.7, 1.72, 23.42], [-0.18, 2.94, 20.55], [-12.83, 9.33, 30.95], [-8.88, 12.12, 28.5], [-12.83, 9.34, 25.92], [-8.9, 12.08, 23.54], [-12.91, 9.31, 21.26], [2.12, 5.59, 30.95], [1.58, 3.9, 28.5], [2.12, 5.61, 25.92], [1.55, 3.93, 23.4], [2.08, 5.21, 20.59], [-10.59, 11.57, 30.95], [-11.13, 9.88, 28.5], [-10.59, 11.59, 25.92], [-11.11, 9.83, 23.51], [-10.64, 11.51, 21.15]], "largest_force_eV_per_A": 0.072}, "run_times": ["structure search with the learned potential PET-MAD and D3 (140 atoms): 234 s on 16 vCPUs (AMD EPYC).", "r²SCAN+rVV10 relaxation of a slab in our DFT code, 3 runs (60 to 140 atoms): 183 to 2,401 s each on 16 vCPUs (AMD EPYC).", "r²SCAN+rVV10 single point of a slab in our DFT code, 3 runs (60 to 140 atoms): 120 to 711 s each on 16 vCPUs (AMD EPYC, Intel Xeon)."]}